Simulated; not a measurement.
{"formula": "K2Mn3V2O8(CO3)", "space_group": "P6_3/m", "property": "phonon spectrum", "method": {"name": "harmonic phonons by finite displacements in r²SCAN+U", "program": "The DFT code for the forces and phonopy 4.13 for the interpolation, with our own scripts for the force constants and sums", "known_error": "In our tests of r²SCAN on magnetic insulators, mostly with a U, the highest optical frequency at Γ, without any longitudinal shift, was typically 1% from the measured one and at worst 35% (17 crystals), and the entropy, which lacks the spins' part, up to 22% too low (4)."}, "notes": ["The force constants are from frozen waves at 4 distinct wavevectors, on a superlattice that is at least 10 Å across.", "The LO–TO splitting is from Born charges and ε∞ found by perturbation theory with PBEsol+U, on the crystal as relaxed in PBEsol+U, with a U of 3.9 eV on Mn and 2.4 eV on V, so the longitudinal modes and the highest frequency are less sure than the rest.", "The optical frequencies at Γ are without the shift of the longitudinal modes.", "The sums over the modes are given whether or not the crystal survives to each temperature, and leave out anharmonicity, thermal expansion and the spins' part.", "An instability between the calculated wavevectors could be missed, as could a weak one to a uniform strain.", "The Debye temperature is that of a Debye spectrum with the same mean frequency, and can lie far from the usual one, which rests on the sound waves.", "The dispersion's lines are in the reciprocal axes of the conventional cell, and run from Γ up to the wave that doubles the primitive cell. A point with * is interpolated, which is least sure for the lowest branches, and can make a real mode imaginary. At ζ = 0 the longitudinal modes have their shift for that direction. Only the lowest and the highest modes are listed, and … stands for the rest.", "The remaining notes are on the crystal's structure and ground state.", "In our tests on oxides of divalent Mn or Ni, the gap in r²SCAN with a U was mostly too narrow, by up to 1.8 eV.", "r²SCAN+U can choose the wrong magnetic order, or give one to a crystal that really has none."], "caution": "The crystal's structure or ground state is in some doubt; see the notes after the results.", "structure": {"cell": {"a": 5.187, "c": 22.362}, "sites": [["K", "4f", "1/3", "2/3", 0.6583], ["Mn", "2a", 0, 0, 0.25], ["Mn", "4f", "1/3", "2/3", 0.004], ["V", "4e", 0, 0, 0.08], ["C", "2c", "1/3", "2/3", 0.25], ["O", "4e", 0, 0, 0.1556], ["O", "6h", 0.0667, 0.4427, 0.25], ["O", "12i", 0.0101, 0.6893, 0.5548]], "relaxed_in": "r²SCAN+U (U = 1.7 eV on Mn and 1 eV on V)", "starting_structure": "a measured one from the Crystallography Open Database"}, "values": {"has_imaginary_modes": false, "highest_frequency_cm-1": 1487, "optical_frequencies_at_gamma_cm-1": [36, 36, 54, 54, 79, 79, 83, 100, 100, 100, 113, 113, 128, 128, 133, 133, 133, 134, 134, 134, 137, 144, 144, 157, 157, 161, 161, 163, 168, 168, 173, 173, 174, 181, 181, 203, 203, 213, 213, 217, 217, 218, 218, 219, 226, 232, 232, 233, 236, 236, 242, 249, 249, 249, 249, 265, 265, 280, 298, 321, 322, 334, 334, 334, 334, 353, 353, 361, 361, 362, 362, 388, 390, 390, 390, 390, 392, 400, 400, 400, 400, 402, 404, 720, 720, 720, 720, 727, 727, 727, 727, 743, 743, 743, 743, 786, 802, 804, 804, 841, 845, 867, 931, 932, 935, 1087, 1088, 1434, 1434, 1434, 1434], "highest_longitudinal_frequency_at_gamma_cm-1": 1461, "frequencies_at_zone_boundary_cm-1": {"A": [21, 21, 21, 21, 48, 48, 67, 67, 67, 67, 108, 108, 108, 108, 123, 123, 130, 130, 130, 130, 135, 135, 138, 138, 138, 138, 161, 161, 161, 161, 166, 166, 174, 174, 174, 174, 178, 178, 209, 209, 209, 209, 217, 217, 217, 217, 229, 229, 234, 234, 234, 234, 242, 242, 249, 249, 249, 249, 272, 272, 303, 303, 321, 321, 334, 334, 334, 334, 353, 353, 361, 361, 361, 361, 390, 390, 390, 390, 392, 392, 400, 400, 400, 400, 403, 403, 720, 720, 720, 720, 727, 727, 727, 727, 743, 743, 743, 743, 803, 803, 804, 804, 845, 845, 931, 931, 935, 935, 1087, 1087, 1434, 1434, 1434, 1434], "M": [64, 76, 81, 92, 96, 100, 103, 107, 109, 109, 110, 114, 114, 117, 117, 120, 128, 130, 132, 135, 136, 138, 141, 142, 143, 147, 150, 153, 158, 160, 163, 171, 176, 186, 186, 190, 192, 194, 196, 197, 199, 200, 207, 212, 212, 214, 218, 220, 223, 225, 227, 232, 235, 238, 252, 252, 253, 255, 258, 258, 277, 277, 300, 301, 302, 302, 327, 330, 344, 346, 350, 352, 360, 360, 380, 381, 388, 389, 389, 390, 394, 395, 410, 410, 431, 431, 716, 716, 718, 718, 747, 748, 763, 763, 768, 770, 790, 791, 794, 796, 839, 842, 842, 845, 861, 869, 874, 880, 1088, 1088, 1447, 1447, 1486, 1487], "L": [68, 68, 94, 94, 97, 97, 101, 101, 109, 109, 111, 111, 114, 114, 123, 123, 130, 130, 133, 133, 134, 134, 139, 139, 151, 151, 152, 152, 157, 157, 167, 167, 180, 180, 187, 187, 195, 195, 196, 196, 201, 201, 205, 205, 215, 215, 220, 220, 222, 222, 230, 230, 237, 237, 252, 252, 253, 253, 258, 258, 277, 277, 300, 300, 302, 302, 329, 329, 345, 345, 351, 351, 360, 360, 381, 381, 388, 388, 389, 389, 395, 395, 410, 410, 431, 431, 716, 716, 718, 718, 748, 748, 763, 763, 769, 769, 791, 791, 795, 795, 840, 840, 844, 844, 864, 864, 878, 878, 1088, 1088, 1447, 1447, 1486, 1486]}, "dispersion_cm-1": {"(ζ, 0, 0)": {"ζ = 0": [0, 0, 0, 36, 36, 54, 54, 79, 79, 83, 100, 100, 100, 113, 113, 128, 128, 133, 133, 134, 134, 134, 137, "…", 935, 1087, 1087, 1434, 1434, 1434, 1461], "ζ = 1/4*": [50, 55, 68, 70, 74, 84, 94, 94, 97, 104, 110, 113, 114, 115, 120, "…", 1088, 1440, 1440, 1473, 1476], "ζ = 1/2": [64, 76, 81, 92, 96, 100, 103, 107, 109, 109, 110, 114, 114, 117, 117, "…", 880, 1088, 1088, 1447, 1447, 1486, 1487]}, "(ζ, ζ, 0)": {"ζ = 0": [0, 0, 0, 36, 36, 54, 54, 79, 79, 83, 100, 100, 100, 113, 113, 128, 128, 133, 133, 134, 134, 134, 137, "…", 935, 1087, 1087, 1434, 1434, 1434, 1461], "ζ = 1/3*": [64, 64, 90, 90, 97, 97, 106, 107, 107, 107, 108, 112, 115, 115, 120, 123, 123, 124, 127, 137, 138, 138, "…", 876, 1089, 1089, 1466, 1467, 1471, 1471], "ζ = 1/2": [64, 76, 81, 92, 96, 100, 103, 107, 109, 109, 110, 114, 114, 117, 117, "…", 880, 1088, 1088, 1447, 1447, 1486, 1487]}, "(0, 0, ζ)": {"ζ = 0": [0, 0, 0, 36, 36, 54, 54, 79, 79, 83, 100, 100, 100, 113, 113, 128, 128, 133, 133, 133, 134, 134, 134, 137, 144, 144, "…", 933, 935, 1087, 1087, 1434, 1434, 1434, 1434], "ζ = 1/4*": [11, 11, 24, 31, 31, 59, 59, 69, 75, 75, 102, 102, 110, 112, 112, 129, 129, 130, 132, 132, 135, 135, 135, 137, "…", 934, 935, 1087, 1087, 1434, 1434, 1434, 1434], "ζ = 1/2": [21, 21, 21, 21, 48, 48, 67, 67, 67, 67, 108, 108, 108, 108, 123, 123, 130, 130, 130, 130, 135, 135, 138, 138, 138, 138, 161, 161, 161, 161, 166, 166, 174, 174, 174, 174, 178, 178, 209, 209, 209, 209, 217, 217, 217, 217, 229, 229, "…", 845, 845, 931, 931, 935, 935, 1087, 1087, 1434, 1434, 1434, 1434]}}, "density_of_states": {"bin_width_cm-1": 100, "percent_of_modes": [7, 29, 20, 16, 4, 0, 0, 12, 7, 1, 2, 0, 0, 0, 4]}, "mean_frequency_cm-1": 393, "mean_frequency_by_element_cm-1": {"K": 130, "Mn": 190, "V": 416, "C": 1003, "O": 436}, "debye_temperature_of_the_mean_frequency_K": 754, "widest_gap_cm-1": 345, "branch_groups": [{"branches": 86, "range_cm-1": [0, 431], "kinetic_energy_percent": {"O": 55, "Mn": 21, "K": 14}}, {"branches": 4, "range_cm-1": [716, 720], "kinetic_energy_percent": {"O": 92}}, {"branches": 14, "range_cm-1": [727, 845], "kinetic_energy_percent": {"O": 66, "V": 23, "C": 11}}, {"branches": 4, "range_cm-1": [860, 935], "kinetic_energy_percent": {"O": 77, "V": 22}}, {"branches": 2, "range_cm-1": [1087, 1089], "kinetic_energy_percent": {"O": 100}}, {"branches": 4, "range_cm-1": [1434, 1487], "kinetic_energy_percent": {"C": 73, "O": 27}}], "zero_point_energy_meV_per_atom": 73.1, "vibrational_free_energy_meV_per_atom": {"50 K": 73, "100 K": 71, "200 K": 61, "298 K": 42, "600 K": -48, "1000 K": -222}, "vibrational_entropy_J_per_K_mol_atoms": {"50 K": 1.4, "100 K": 5.7, "200 K": 14.3, "298 K": 21.1, "600 K": 35.6, "1000 K": 47.5}, "isochoric_heat_capacity_J_per_K_mol_atoms": {"50 K": 3.4, "100 K": 9.2, "200 K": 15.5, "298 K": 18.5, "600 K": 22.5, "1000 K": 23.9}, "isochoric_specific_heat_at_298_K_J_per_g_K": 0.661, "mean_on_site_force_constant_N_per_m": {"K": 43, "Mn": 140, "V": 768, "C": 888, "O": 264}, "rms_displacement_along_one_axis_at_298_K_Å": {"K": 0.12, "Mn": 0.089, "V": 0.074, "C": 0.09, "O": 0.105}, "rms_displacement_along_one_axis_at_0_K_Å": {"K": 0.06, "Mn": 0.045, "V": 0.038, "C": 0.053, "O": 0.062}, "rms_displacement_by_axis_at_298_K_Å": {"K": {"c": 0.106, "perpendicular to c": 0.127}, "Mn": {"c": 0.091, "perpendicular to c": 0.088}, "V": {"c": 0.069, "perpendicular to c": 0.076}, "C": {"c": 0.095, "perpendicular to c": 0.087}, "O": {"c": 0.109, "perpendicular to c": 0.103}}}, "ground_state": {"method": "r²SCAN+U", "program": "dft", "energy_above_hull_meV_per_atom": 0, "magnetic_order": "antiferromagnetic", "kind_of_order_is_decided_in_this_method": false}, "notes_on_the_results": {"notes": ["The zone's boundary is listed only where a wave doubles the cell. The softest mode there has 33% of its kinetic energy on O, 31% on Mn, 20% on V and 13% on K, and moves the atoms mostly perpendicular to c.", "The forces are those of its calculated antiferromagnetic order at 0 K.", "The remaining notes are on the crystal's structure and ground state.", "The magnetic order is undecided, since the lowest states are too close to rank with confidence.", "The gap depends on the order: in r²SCAN+U and on the same k-points, another state, with a net moment of 5.0 μB per formula unit, has a gap that is 0.06 eV narrower."]}, "run_times": {"this_property": ["r²SCAN+U single point, 93 runs (spin-polarised): from 41 s (38 atoms, 72 k-points) to 3.2 min (76 atoms, 36 k-points) on 16 vCPUs (AMD EPYC), summing to 3.2 h.", "PBEsol+U single point (38 atoms, 25 k-points, spin-polarised): 32 s on 4 vCPUs (AMD EPYC).", "PBEsol+U single point (38 atoms, 98 k-points, spin-polarised): 29 s on 16 vCPUs (AMD EPYC).", "PBEsol+U relaxation (38 atoms, 25 k-points, spin-polarised, 5 steps): 20 s on 16 vCPUs (AMD EPYC).", "PBEsol+U single point with band energies, 3 runs (38 atoms, 98 k-points, spin-polarised): from 36 s (bands at 14 k-points) to 53 s (bands at 31 k-points) on 16 vCPUs (AMD EPYC), summing to 2.1 min.", "PBEsol+U DFPT permittivity and Born charges with their ground state (38 atoms, 54 k-points, further k-points of its own for the field's response, spin-polarised): 1.9 min on 16 vCPUs (AMD EPYC).", "phonopy, phonon spectrum and thermal properties from given force constants (38 atoms): 13 s on 4 vCPUs (AMD EPYC).", "phonopy, phonon density of states from given force constants (38 atoms): 6 s on 4 vCPUs (AMD EPYC).", "phonopy, phonon dispersion from given force constants (38 atoms): 2 s on 4 vCPUs (AMD EPYC).", "Together these used 53 vCPU-hours."]}}